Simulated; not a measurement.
{"step": "Al(CH3)3* + TiCl4* → Al(CH3)3Cl* + TiCl3*", "face": "γ-TiAl(110)", "about": "Part of a network of reactions for the thermal atomic layer deposition of TiAl on itself. The slab was cut from the crystal at rev-vdW-DF2's lattice (a = 2.808, c = 4.064 Å), and is 8.4 Å thick, with its lowest 57% of atoms held and Al outermost. Its indices are those of the usual four-atom cell, whose a is √2 times that one. In rev-vdW-DF2 it had the lowest surface energy, by only 1 to 3%, of 8 endings of 5 low-index faces that aren't polar, each in its smallest cell, at chemical potentials midway between those of the film's equilibria with its two neighbouring solids. In rev-vdW-DF2's tests of this slab with Cl, CO and an adatom, a finer k-mesh than the energies' moved an energy of adsorption by up to 0.02 eV (1.3%), a wider cell (where the site was the same) by 0.02 eV (1.4%), and more held layers by 0.09 eV (6.0%), where the percentages are of those energies' mean size. The film is taken to be this form of the crystal, though it may grow in another, or be amorphous. The clean slab has no moment in rev-vdW-DF2, but r²SCAN+rVV10 has a magnetic state that is 5 meV an atom lower, which isn't used.", "method": "Plane-wave PAW DFT in our DFT code. rev-vdW-DF2 made the structures and vibrations, from starts that learned potentials proposed, and r²SCAN+rVV10, optB88-vdW and RPBE are single points on those structures. optB88-vdW is close kin to rev-vdW-DF2, so their agreement shows little, and RPBE has no dispersion, so it binds large fragments too weakly. A star marks what is adsorbed. Each fragment is alone in its cell on a clean face, where a film that grows is crowded and rough. Energies are electronic, with no zero-point energy unless they say so. The slab is Al48Ti36, with its lowest 48 atoms held, in a cell of 1.37 nm² by 25 Å, with a dipole correction. Its k-mesh is 2×2 shifted for structures and 3×3 for energies, which are extrapolated from a Gaussian smearing of 0.2 eV. Each energy had a search for lower electronic states. rev-vdW-DF2's also tested for a magnet, and the other methods have spin only where it found one. Wavenumbers are with the slab held still, so by the reduced mass the stretch of a bond to one of its atoms is too low, by up to about half where that atom is much the lighter. Reactants and products are each at their lowest found, and apart, from runs that aren't among those timed here. For a metal complex that any cycle doses, a whole silane, H2, O2, O3 and N2O, that is only among the forms in which it lands from the gas. Atoms count as bonded within 1.22 times the sum of their covalent radii plus 0.1 Å, and hollows of different stacking aren't told apart.", "search": "The learned potential PET-MAD began 36 scans and 80 guesses with the bonds half made, and refined the lowest, which it also tried at 24 other places. Another learned potential climbed from 32 copies of the lowest tops. DFT tried 1 of the lowest paths, and a lower one may exist. Moves between sites and conformers are taken to be faster than the step. One calculator jumped between all these structures, which is the likely cause of any warning on its trajectory's energy.", "known_errors": ["Against 15 barriers of small molecules on Ru, Rh, Ir and NiAl, derived from measurements (three are those of functionals that match molecular beams, one of them RPBE), the mean absolute error was 0.41 eV (46% of the mean size) in rev-vdW-DF2, 0.50 (55%) in r²SCAN+rVV10, 0.35 (39%) in optB88-vdW and 0.16 (18%) in RPBE. On average rev-vdW-DF2 put the 7 from the gas 0.56 eV (77%) too low, the 5 splittings on the surface 0.29 eV (31%) too low and the 3 recombinations 0.28 eV (22%) too high. In rev-vdW-DF2, 29 differences between them of over 0.2 eV (0.87 on average) were 58% off, and 86% had the right sign. So rev-vdW-DF2 missed our pass mark (0.2 eV and 25%, with differences under 50% off and 85% right in sign). RPBE met it. Trends between faces are barely tested. No measured case had a halogen, a precursor or a large ligand, or was on Mo or a silicide.", "In all 26 whole reactions that were checked against tabulated enthalpies (of metal halides, carbonyls and RuO₄), all four methods put the way from the gaseous precursor to the film too far uphill, by a mean 1.6 to 1.9 eV a molecule (47% to 57% of the mean size). Their spread doesn't show this error, and how it's shared among the steps is unknown.", "A random 162 steps were searched again on PET-MAD alone, about three times as hard and from another seed. In rev-vdW-DF2 its top was over 0.1 eV lower (about 14% of a typical barrier) in 24, and that much higher in 11. Only 10 of the lower ones were converged saddles that lead to the products, and those were at most 0.5 eV lower.", "As a test of the program alone, VASP made r²SCAN+rVV10 single points on the same structures for 1099 steps of smaller fragments without spin. Its barriers differed from our DFT code's by a mean 0.004 eV (0.6% of their mean size), and by at most 0.03."], "outcome": "On the lowest proposed path DFT couldn't converge this step's saddle, so the barrier is only an estimate, which may be too high or too low. The top is no stationary point: DFT relaxed it with its reacting coordinates held where PET-MAD's path was highest, and with springs on any other bond within the adsorbate that was about to part. Its distances from the slab were held too, as a first relaxation slid away from that point or was otherwise unsound. ", "reaction_energy_eV": {"rev-vdW-DF2": 0.69, "r²SCAN+rVV10": 0.87, "optB88-vdW": 0.58, "RPBE": 0.26, "range": "0.61 eV, 102% of their mean size (0.29 eV without RPBE)", "signs": "agree"}, "in_rev-vdW-DF2": {"apart": {"Al(CH3)3*": "Al to 4 Al and 1 Ti; C to 1 Al (×2)", "TiCl4*": "Ti to 4 Al and 1 Ti; Cl to 1 Al (×4)", "Al(CH3)3Cl*": "C to 1 Al; Cl to 1 Al", "TiCl3*": "Ti to 4 Al and 1 Ti; Cl to 1 Al (×3)"}, "at_the_top": {"bonds_to_the_slab_Å": {"Al1–Al(s)": [2.54, 2.62], "Al1–Ti(s)": [2.9], "C2–Al(s)": [2.14], "C10–Al(s)": [2.16], "Ti14–Ti(s)": [2.71], "Ti14–Al(s)": [2.8, 2.92, 2.99, 3.21], "Cl15–Al(s)": [2.39], "Cl15–Ti(s)": [2.73], "Cl16–Al(s)": [2.65], "Cl17–Al(s)": [2.53], "Cl18–Al(s)": [2.35]}, "own_bonds_Å": {"Al1–C2": 2.25, "Al1–C6": 1.98, "Al1–C10": 2.26, "Al1–Cl15": 2.68, "Ti14–Cl16": 2.35, "Ti14–Cl17": 2.36, "Ti14–Cl18": 2.43}, "bader_charge_e": -2.79, "bader_charges_e": {"Al1": 1.41, "C2": -0.87, "C6": -0.69, "C10": -0.85, "Ti14": 1.2, "Cl15": -0.85, "Cl16": -0.7, "Cl17": -0.73, "Cl18": -0.75}, "work_function_eV": {"clean": 4.29, "with_it": 4.39}, "d_band_centre_of_the_bonded_atoms_when_clean_eV": 1.13, "largest_move_of_a_slab_atom_Å": 0.3, "wavenumbers_cm-1": "51i 44 69 80 84 93 99 115 118 133 143 148 153 157 162 187 190 205 215 223 242 268 278 298 299 333 344 377 395 529 575 608 633 651 671 696 1183 1193 1210 1371 1385 1390 1396 1401 1412 2887 2905 2915 2963 2968 2969 3001 3004 3019"}}, "notes": ["Past the top further bonds part, to give Al(CH3)2Cl* + TiCl3* + CH3*, so the path doesn't end at the equation's products, and any backward rate follows only from detailed balance."], "doubts": ["Some of these results are doubtful; see the notes after them."], "notes_on_the_results": {"doubts": ["TiCl3* has a moment, but r²SCAN+rVV10 would make the whole slab a magnet. So that method ran without spin, and its energy includes rev-vdW-DF2's change with spin, of -0.01 eV.", "TiCl3* has a moment in RPBE that differs from rev-vdW-DF2's by over 2 μB, so that energy may include the slab's own magnetism."]}, "run_times": ["a search for a fragment's poses with the learned potential PET-MAD (97 atoms): 925 s on 16 vCPUs (Intel Xeon).", "a search for a step's saddles with the learned potential PET-MAD (102 atoms): 4,509 s on 16 vCPUs (AMD EPYC).", "rev-vdW-DF2 search for a saddle and its ends in our DFT code, with the learned potential PET-MAD choosing the steps, 2 runs (102 atoms): 503 to 6,690 s each on 16 vCPUs (AMD EPYC, Intel Xeon).", "rev-vdW-DF2 relaxation of a slab in our DFT code (84 atoms): 24 s on 16 vCPUs (AMD EPYC).", "rev-vdW-DF2 single point on a slab in our DFT code, with a search for lower electronic states, 3 runs (84 to 102 atoms): 22 to 464 s each on 16 vCPUs (AMD EPYC, Intel Xeon).", "r²SCAN+rVV10 single point on a slab in our DFT code, with a search for lower electronic states, 2 runs (84 to 102 atoms): 85 to 387 s each on 16 vCPUs (AMD EPYC, Intel Xeon).", "optB88-vdW single point on a slab in our DFT code, with a search for lower electronic states, 2 runs (84 to 102 atoms): 35 to 82 s each on 16 vCPUs (AMD EPYC).", "RPBE single point on a slab in our DFT code, with a search for lower electronic states, 2 runs (84 to 102 atoms): 26 to 75 s each on 16 vCPUs (AMD EPYC, Intel Xeon).", "searches for saddles and their ends with a learned potential, and not DFT (102 atoms): 14 s on one shared H100.", "rev-vdW-DF2 relaxation of a held top in our DFT code, with the learned potential PET-MAD choosing the steps (102 atoms): 73 s on 16 vCPUs (AMD EPYC).", "rev-vdW-DF2 force constants of an adsorbate by finite differences in our DFT code, 3 runs (102 atoms): 479 to 644 s each on 16 vCPUs (AMD EPYC)."]}